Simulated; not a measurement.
{"formula": "InGaP2", "space_group": "I-42d", "property": "point defect", "of": {"defect": "Mn on Ga's site"}, "method": {"name": "HSE06 supercell at one k-point, with the atoms held where r²SCAN left them after a search in PBEsol, and corrected for its size", "program": "VASP 6.6.1, with our DFT code for the band gap and the permittivities, and pydefect 0.10.1 for the correction", "known_error": "Twelve levels of V to Ni in five semiconductors, none an oxide or halide, lay 0.2 eV too near the valence band on average and up to 0.75."}, "notes": ["Charges from +4 to −4 were calculated, in a supercell of 48 atoms whose images lie 10.6 Å apart. There, at one mean-value k-point, away from Γ, VASP relaxed 39 defect structures with PBEsol, and then, with r²SCAN, the best at each charge that the defect held. A relaxation stops, often at its first step in the second functional, once it is predicted to gain under 4 meV more in the first or 8 meV in the second, and that gain is counted. One that runs out of steps may have up to 50 meV left. The size correction (after Kumagai and Oba) uses a static permittivity of 12.1 to 12.2 by axis.", "Where Mn has a partly filled d or f shell, its levels are less sure, since its structures and spins are r²SCAN's, and a hybrid too can misplace such a shell.", "Only the nearest neighbours are listed, so longer bonds may be left out.", "The remaining notes are on the crystal's structure and ground state.", "The gap in r²SCAN is typically 20 to 30% too narrow, by our tests."], "caution": "The crystal's structure or ground state is in some doubt; see the notes after the results.", "structure": {"cell": {"a": 5.69, "c": 11.279}, "sites": [["In", "4a", 0, 0, 0], ["Ga", "4b", 0, 0, 0.5], ["P", "8d", 0.2771, 0.25, 0.125]], "relaxed_in": "r²SCAN", "starting_structure": "a calculated one from the Alexandria database"}, "values": {"host_band_gap_eV": 1.97, "stable_charges": [0, -1], "transition_levels": [{"charges": "0/-1", "above_valence_band_eV": 0.43, "below_conduction_band_eV": 1.53}]}, "ground_state": {"method": "r²SCAN", "program": "our DFT code", "energy_above_hull_meV_per_atom": 12, "magnetic_order": "none"}, "notes_on_the_results": {"notes": ["VASP then ran HSE06 on four of the defect's structures and on the perfect cell, with the atoms held. Those are the states that were stable in r²SCAN or might become so, and the hybrid hasn't tested any other charge. The valence-band top is the perfect cell's highest level, moved by r²SCAN's step from its k-point to the true top, and the gap of 2.0 eV is HSE06's by our DFT code.", "As the Fermi level rises through the gap, the defect's charge goes from 0 to −1. (0/−1) lies 0.43 eV above the valence-band top and 1.53 eV below the conduction-band bottom. No positive state was found to be stable in the gap (though the crossing (+1/0) lies only 0.02 eV inside the valence band).", "Counting from the valence-band top, the study from r²SCAN's energies, in the same gap, has (+1/0) at 0.17 eV; (0/−1) at 0.68 eV. Not all of that study's levels are settled.", "At a charge of 0, with four unpaired electrons and 89% of the atoms' spin on one Mn, it has 4 P at 2.36 Å, where Ga had 4 P at 2.37 Å. At a charge of −1, with five unpaired electrons and 95% of the atoms' spin on one Mn, it has 4 P at 2.40 Å, where Ga had 4 P at 2.37 Å.", "The remaining notes are on the crystal's structure and ground state.", "Learned potentials relaxed some other structures of this formula and put them higher, and DFT didn't calculate them, so one may still be lower."]}, "run_times": {"this_property": ["Our DFT code, r²SCAN single point (8 atoms, 75 k-points): 7 s on 4 vCPUs (AMD EPYC).", "Our DFT code, HSE06 single point with band energies (8 atoms, 75 k-points, bands at 3 k-points): 41 s on 16 vCPUs (Intel Xeon).", "Our DFT code, r²SCAN single point with band energies (8 atoms, 5×5×5 k-mesh, bands at 4 k-points): 5 s on 4 vCPUs (AMD EPYC).", "Our DFT code, r²SCAN DFPT Γ-point phonons, permittivity and Born charges with their ground state (8 atoms, 75 k-points, 8×8×8 k-mesh for the density and further k-points of its own for the field's response): 34 s on 16 vCPUs (AMD EPYC).", "pydefect, finite-size charge corrections, 44 runs: 2 to 3 s each on 4 vCPUs, summing to 98 s.", "Its runs, timed or not, include those on the perfect crystal, and the semilocal search for the defect's structures."]}}